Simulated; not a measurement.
{"formula": "LaB3O6", "space_group": "C2/c", "property": "electronic permittivity and Born charges", "method": {"name": "HSE06 perturbation theory, with the ions held, on the structure from r²SCAN", "program": "dft", "known_error": "In our tests of HSE06 on 19 crystals without moments, the electronic permittivity was typically 2% from the measured one, and at worst 35% too low."}, "notes": ["The indices and the reflectance, at normal incidence, hold well below the gap and above the vibrations, and the polarisability is by Clausius and Mossotti's relation. A single permittivity is a mean over directions, and the single index and the reflectance follow from the mean electronic permittivity. The principal indices are listed lowest first, and the birefringence is their spread.", "Tensors have x along a and y in the plane of a and b, and a Born tensor is that of the atom at its site's listed position, with a row for each direction of the field. An element's sites are numbered in the structure's order.", "The structure's stability wasn't tested in HSE06.", "The remaining notes are on the crystal's structure and ground state.", "The gap in r²SCAN is typically 20 to 30% too narrow, by our tests."], "values": {"electronic_permittivity": 3.03, "refractive_index": 1.74, "principal_refractive_indices": [1.679, 1.765, 1.779], "birefringence": 0.101, "reflectance_below_the_gap": 0.073, "electronic_polarisability_Å3_per_formula_unit": 10.2, "electronic_permittivity_tensor": [[2.96, 0, 0.15], [0, 3.17, 0], [0.15, 0, 2.98]], "born_charges_e": [{"site": "La", "mean": 4.14, "tensor": [[4.1, 0, 0.22], [0, 4.15, 0], [0.24, 0, 4.17]]}, {"site": "B1", "mean": 2.62, "tensor": [[2.57, 0, 0.2], [0, 2.57, 0], [0.17, 0, 2.73]]}, {"site": "B2", "mean": 2.33, "tensor": [[1.96, 0.5, 0.84], [0.49, 3.1, -0.38], [0.83, -0.3, 1.92]]}, {"site": "O1", "mean": -1.86, "tensor": [[-1.74, -0.66, -0.23], [-0.75, -1.96, -0.6], [-0.24, -0.6, -1.88]]}, {"site": "O2", "mean": -1.89, "tensor": [[-1.97, 0.41, -0.37], [0.42, -1.79, 0.35], [-0.32, 0.31, -1.92]]}, {"site": "O3", "mean": -1.96, "tensor": [[-1.59, 0.02, -0.44], [0.03, -2.71, -0.59], [-0.47, -0.6, -1.58]]}]}, "measured": ["Measured: refractive index 1.769 (monoclinic, single crystal, at 589 nm, middle principal value).", "Measured: refractive index 1.662 (monoclinic, single crystal, at 589 nm, least principal value)."], "structure": {"cell": {"a": 9.943, "b": 8.177, "c": 6.515, "beta": 127.09}, "sites": [["La", "4e", 0, 0.1994, 0.25], ["B", "4e", 0, 0.7784, 0.25], ["B", "8f", 0.2264, 0.4304, 0.08], ["O", "8f", 0.1029, 0.3123, 0.9893], ["O", "8f", 0.1062, 0.1142, 0.7163], ["O", "8f", 0.2012, 0.4162, 0.4957]], "relaxed_in": "r²SCAN", "starting_structure": "a measured one from the Crystallography Open Database"}, "ground_state": {"method": "r²SCAN", "program": "dft", "energy_above_hull_meV_per_atom": 7, "magnetic_order": "none"}, "run_times": {"this_property": ["HSE06 single point (20 atoms, 16 k-points): 12 s on 16 vCPUs (AMD EPYC).", "HSE06 DFPT permittivity and Born charges with their ground state (20 atoms, 16 k-points): 2.7 min on 16 vCPUs (AMD EPYC).", "Together these used 47 vCPU-minutes."]}}